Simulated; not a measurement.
{"formula": "SrTe2O6", "space_group": "P312", "property": "refractive index and optical absorption", "method": {"name": "r²SCAN by independent particles, moved to HSE06's gap, without excitons, local fields, phonons or spin–orbit coupling", "program": "dft", "known_error": "In our tests on 54 crystals with direct gaps over 1.2 eV, it missed the refractive index measured below the gap by 3% on average, while Abbe numbers were about a quarter too high, and absorption near the edge was often only half the measured."}, "notes": ["If p, d or f levels of Te form a band edge, spin–orbit coupling mixes them, which can brighten a weak or forbidden transition, though not one that parity forbids.", "The onsets share the error of HSE06's gap. In our tests on 150 semiconductors to which it gave 1 to 4 eV, HSE06 missed the measured gap by 0.3 eV on average, and was up to about 1 eV too narrow in ionic ones.", "The remaining notes are on the crystal's structure and ground state.", "The gap in r²SCAN is typically 20 to 30% too narrow, by our tests."], "caution": "Some of these results are doubtful; see the notes after them.", "values": {"refractive_index_at_long_wavelengths": 2.06, "electronic_permittivity": 4.24, "refractive_index_at_589_nm": 2.14, "refractive_index_at_589_nm_by_polarisation": {"across c": 2.2, "along c": 2.03}, "birefringence_at_long_wavelengths": 0.166, "birefringence_at_589_nm": 0.172, "abbe_number": 16, "onset_of_direct_absorption_at_1_per_μm_eV": 3.76, "onset_above_band_gap_eV": 0.49, "onset_of_direct_absorption_at_10_per_μm_eV": 3.81, "direct_absorption_at_589_nm_per_μm": 0, "efficiency_of_an_ideal_solar_cell_0.5_μm_thick_by_direct_absorption_percent": 0.3}, "structure": {"cell": {"a": 5.53, "c": 5.237}, "sites": [["Sr", "1a", 0, 0, 0], ["Te", "1d", "1/3", "2/3", 0.5], ["Te", "1f", "2/3", "1/3", 0.5], ["O", "6l", 0.0334, 0.3884, 0.7085]], "relaxed_in": "r²SCAN", "starting_structure": "a calculated one from the Open Quantum Materials Database"}, "ground_state": {"method": "r²SCAN", "program": "dft", "energy_above_hull_meV_per_atom": 119, "magnetic_order": "none"}, "notes_on_the_results": {"notes": ["Every transition is moved up by 0.73 eV, which makes the least direct gap 3.76 eV, as in HSE06. The band gap in HSE06 is 3.27 eV, and without phonons nothing is absorbed between the two.", "The transition across r²SCAN's least direct gap, at A, is weak: its Kane energy 2|p|²/m is 0.62 eV, as a mean over polarisations (0.00 across c and 1.9 along c). The first transition at that point whose mean Kane energy is 1 eV or more lies 1.60 eV higher. But absorption is strong just above that gap, so the transition across the least direct gap doesn't describe the edge.", "The polarisations' onsets lie close together: their spread, from where one reaches 1 per μm to where all do, is 0.01 eV.", "Up to 11 eV, the mean ε₂, smoothed by 0.1 eV, has peaks of 6.3 at 4.0 eV, 5.4 at 5.7 eV and 5.1 at 7.3 eV.", "Spin–orbit coupling, which is left out, narrows the least direct gap by 0.18 eV, and may move the onsets by as much.", "The remaining notes are on the crystal's structure and ground state.", "Another structure of this formula, one built by analogy with a form of BaTe₂O₆, in space group Cmcm, lies 58 meV per atom below the crystal."]}, "run_times": {"this_property": ["HSE06 single point with band energies (9 atoms, 80 k-points, bands at 4 k-points): 25 s on 16 vCPUs (AMD EPYC).", "r²SCAN single point with independent-particle optics, 2 runs (9 atoms, 150 k-points): 13 s (1 k-point for the optics, 21 empty bands) and 4.8 min (35 empty bands, k·p interpolation between the k-points) on 4 vCPUs (AMD EPYC).", "Together these used 27 vCPU-minutes."]}}